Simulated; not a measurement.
{"formula": "Cu3Zn2Al8", "space_group": "Cmmm", "property": "optical response and colour of a metal", "method": {"name": "r²SCAN", "program": "dft", "known_error": "In our tests on 21 metals, its reflectance near 633 nm missed the measured one by 4 percentage points in the median, but by 19 to 28 in copper, TiN and AuAl₂, and in an earlier test by 38 in VN."}, "notes": ["The spectrum is that of independent particles, without local fields or spin–orbit coupling. The free electrons' damping isn't calculated, but taken as 0.1 eV. The transitions between bands are smeared by 0.1 eV, and their lifetimes, which would smooth peaks and dips, are left out.", "A reflectance is a flat surface's at normal incidence, and the colour is that of its mirror reflection in daylight. They and ε are means over polarisations. The film is free-standing and has that mean ε, and the sunlight is AM1.5G. The sphere is far smaller than the wavelength, and a value for a range is a mean over photon energy.", "r²SCAN puts the filled d bands of Cu too high, so any transitions from them begin too low, in a true metal by some tenths of an eV.", "The lowest plasmon is taken as the first energy at which ε₁ rises through zero with an ε₂ under 2, or under 5 if that zero is sharp. The strongest peak of energy loss can lie far higher. Over 8 eV ε₁ often grazes zero, so the plasmon can be many eV wide, and another zero could have counted. Its energy hasn't been tested against measurement."], "structure": {"cell": {"a": 8.24, "b": 11.956, "c": 4.118}, "sites": [["Cu", "2a", 0, 0, 0], ["Cu", "4h", 0.2469, 0, 0.5], ["Zn", "4i", 0, 0.254, 0], ["Al", "4j", 0, 0.1293, 0.5], ["Al", "4j", 0, 0.3823, 0.5], ["Al", "8p", 0.2457, 0.3767, 0]], "relaxed_in": "r²SCAN", "starting_structure": "a calculated one from the Alexandria database"}, "values": {"unscreened_plasma_energy_of_free_electrons_eV": 5.62, "least_unscreened_plasma_energy_over_polarisations_eV": 5.48, "polarisation_of_plasmon_and_onset": "none, as they are those of the mean ε", "lowest_plasmon_eV": 15.38, "interband_onset_eV": null, "reflectance_percent": {"450 nm": 70, "550 nm": 70, "633 nm": 63, "650 nm": 62}, "permittivity_at_633_nm": {"ε1": 6.6, "ε2": 44}, "interband_ε2": {"0.5 eV": 79, "0.75 eV": 43, "1 eV": 37, "1.25 eV": 23, "1.5 eV": 27, "2 eV": 45, "3 eV": 21, "5 eV": 4.3}, "colour_CIELAB": {"L*": 86, "a*": -3, "b*": -2, "C*": 4}, "sunlight_absorbed_by_an_opaque_piece_percent": 32, "daylight_through_a_10_nm_film_percent": 8, "width_of_hyperbolic_range_eV": 0.0, "absorption_of_a_small_sphere_in_water_um2_per_um3": {"400 to 700 nm": 7.3, "700 to 1350 nm": 4.4}, "mean_interband_ε2_from_800_to_2500_nm": 37}, "ground_state": {"method": "r²SCAN", "program": "dft", "energy_above_hull_meV_per_atom": 82, "magnetic_order": "none"}, "notes_on_the_results": {"notes": ["The free electrons' plasma energy is 5.62 eV (5.5 along a, 5.7 along b and 5.7 along c). The mean ε₁ first rises through zero at 1.36 eV, but with an ε₂ of 26 that is too damped to count as a plasmon. The lowest zero that is sharp, or has little loss, is the plasmon at 15.38 eV.", "Up to 8 eV, the mean ε₂ of the transitions between bands has a local peak of 46 at 2.1 eV. It is already over 1 at 0.3 eV, the lowest energy that is looked at, so no onset is given. A clear window, in which it stays under 1 just above the plasmon, is looked for only where the plasmon lies under 5 eV.", "At 633 nm, depending on the polarisation, it reflects 61% along a, 68% along b and 61% along c, a contrast of 7 points.", "Between 0.5 and 5 eV, a small sphere of it in water absorbs with its most prominent peak at 1.31 eV, where its cross-section for each volume is 5.5 μm² per μm³ and ε is −2.2 + 25i for the polarisation that absorbs most. By 5 eV that cross-section has risen further, to 76. The sphere's plasmon needs ε₁ near −3.5 and a small ε₂.", "From 2.01 eV to 2.12 eV, ε₁ is negative for one polarisation and positive for another, and that is the widest of several such stretches. But to count as hyperbolic it has to be larger in size than ε₂ in both, and no such range is 0.05 eV wide. Within that stretch it comes nearest at 2.06 eV, where ε is 4.1 + 43i along a, −4.7 + 55i along b and 3.5 + 41i along c."]}, "run_times": {"this_property": ["r²SCAN single point with independent-particle optics (13 atoms, 324 k-points, 118 bands, k·p interpolation between the k-points): 2.5 min on 4 vCPUs (Intel Xeon)."]}}